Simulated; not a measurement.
{"formula": "CoFeAlS4", "space_group": "P4_122", "property": "orbital make-up of the electronic states", "method": {"name": "r²SCAN, with Löwdin's projections of the states", "program": "our DFT code", "known_error": "In our tests on 61 crystals, our DFT code and VASP agreed within 0.05 eV on a centre and 1 point on a share nine times in ten, but another choice of orbitals often changes a share by 10 to 60% of itself, and typically moves a centre by 0.1 eV, or by 0.3 for an early metal's d and 0.7 for a metal's p."}, "notes": ["Our DFT code projects the states on free atoms' orbitals, made orthogonal by Löwdin's method, and our own script averages over energy, so counts and shares are approximate.", "A shell's centre is the mean energy of the middle 80% of its filled states, over all its element's atoms, and its marks are the means around their 10% and 90% points. Its count includes its share of the bonds, so a formally empty shell has one too.", "Energies are from the valence-band top, and states are counted down to −12 eV, or −17 for Al 3p and S 3p. A shell may have gaps between its marks, so its centre is a mean and needn't be a level. Weight in a distant band can pull a mark far out, and the centre too.", "The shares of the highest filled and the lowest empty state are means over any states that are degenerate with them. Those within 0.3 eV can differ, since a flatter band nearby can outweigh that state.", "The rest of the states lies in shells that aren't named, such as most elements' outer s, or in no orbital, as between the atoms. Most metals' empty p shells aren't projected on, so their neighbours' counts and shares take in part of that weight.", "The remaining notes are on the crystal's structure and ground state.", "r²SCAN's large moments can open a gap in a chalcogenide or pnictide of Fe, Co or Ni that is really a metal, as FeSe is, though a real gap may also be over twice as wide.", "r²SCAN can choose the wrong magnetic order, or give one to a crystal that really has none."], "values": {"filled_shells": {"Co 3d": {"electrons_per_atom": 7.7, "centre_eV": -1.98, "lower_mark_eV": -4.4, "upper_mark_eV": -1.0}, "Fe 3d": {"electrons_per_atom": 6.4, "centre_eV": -3.22, "lower_mark_eV": -5.3, "upper_mark_eV": -0.5}, "Al 3p": {"electrons_per_atom": 1.7, "centre_eV": null, "lower_mark_eV": null, "upper_mark_eV": -2.5}, "S 3p": {"electrons_per_atom": 4.7, "centre_eV": -3.91, "lower_mark_eV": -6.4, "upper_mark_eV": -1.5}}, "shares_within_0.3_eV_of_the_valence_band_top_percent": {"Fe 3d": 68, "S 3p": 15, "Co 3d": 12, "Al 3p": 1, "the rest": 5}, "shares_within_0.3_eV_of_the_conduction_band_bottom_percent": {"Fe 3d": 55, "Co 3d": 21, "S 3p": 15, "Al 3p": 1, "the rest": 8}, "shares_of_the_highest_filled_state_percent": {"Fe 3d": 73, "S 3p": 15, "Co 3d": 7, "Al 3p": 1, "the rest": 5}, "shares_of_the_lowest_empty_state_percent": {"Fe 3d": 54, "Co 3d": 23, "S 3p": 13, "Al 3p": 1, "the rest": 10}}, "structure": {"cell": {"a": 6.932, "c": 9.69}, "sites": [["Co", "4a", 0, 0.244, 0], ["Fe", "4c", 0.2494, 0.2494, 0.375], ["Al", "4b", 0.5, 0.2419, 0], ["S", "8d", 0.0182, 0.2363, 0.7643], ["S", "8d", 0.2403, 0.4728, 0.996]], "relaxed_in": "r²SCAN", "starting_structure": "a calculated one from the Open Quantum Materials Database"}, "ground_state": {"method": "r²SCAN", "program": "our DFT code", "energy_above_hull_meV_per_atom": 15, "magnetic_order": "antiferromagnetic"}, "notes_on_the_results": {"notes": ["Part of Al 3p lies far down, among the s bands, which pull its lower mark down to −14.4 eV, and can pull its centre too, which comes out at −8.32 eV, so neither is given as a value."]}, "run_times": {"this_property": ["Our DFT code, r²SCAN single point with density of states (56 atoms, 45 k-points, 192-point k-mesh for the density of states, spin-polarised): 13 min on 16 vCPUs (AMD EPYC)."]}}